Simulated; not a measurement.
{"formula": "FeRh5", "space_group": "C2/m", "property": "Bader charges", "method": {"name": "r²SCAN, with Bader's analysis of the density", "program": "our DFT code", "known_error": "In our tests on over 100 crystals, our DFT code's and VASP's mean charges of an element differed by 0.01 e in the median, and by about 0.3 e at most, in perchlorates, where our DFT code's match a calculation with all the electrons."}, "notes": ["Sites are numbered by element in the order of the structure's list, and are given only where an element's atoms differ by 0.05 e or more.", "A Bader charge is not an oxidation state: in a salt it's usually smaller, and in an alloy it also counts how the atoms share the space.", "Our own script averages the atoms' charges, and gives any maximum of the density on a bond between two like atoms of a non-metal or metalloid to those atoms.", "Electrons between the atoms, as in an electride, count as an atom's unless the density has a maximum there.", "The remaining notes are on the crystal's structure and ground state.", "r²SCAN puts the magnetic metals Cr, Fe and Co too low in energy beside many of their compounds, so one that has been made can seem unstable, most of all where that element is among its competing phases.", "r²SCAN can give a metal moments that are too large, or that the real one lacks, and can choose the wrong order."], "values": {"mean_charges_e": {"Fe": 0.71, "Rh": -0.14}, "charges_of_unlike_sites_e": {"Rh1": -0.24, "Rh2": -0.09, "Rh3": -0.15}, "mean_basin_volumes_Å3": {"Fe": 10.1, "Rh": 14.2}}, "structure": {"cell": {"a": 13.824, "b": 2.695, "c": 4.609, "beta": 108.7}, "sites": [["Fe", "2a", 0, 0, 0], ["Rh", "2d", 0, 0.5, 0.5], ["Rh", "4i", 0.1656, 0, 0.5028], ["Rh", "4i", 0.337, 0, 0.9976]], "relaxed_in": "r²SCAN", "starting_structure": "a calculated one from the Alexandria database"}, "ground_state": {"method": "r²SCAN", "program": "our DFT code", "energy_above_hull_meV_per_atom": 22, "magnetic_order": "antiferromagnetic"}, "run_times": {"this_property": ["Our DFT code, r²SCAN single point with Bader charges (12 atoms, 540 k-points, spin-polarised): 60 s on 16 vCPUs (Intel Xeon)."]}}